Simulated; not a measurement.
{"series": "Guests between the atoms in La2O3 (Ia-3)", "what_changes": "the guest", "about": "These values are gathered from the members' own records, and the series may have further members that aren't given here. A pair of members is compared in the methods that have both. The methods disagree on it if two put it in opposite orders, each by more than any stated margin, and it's otherwise too close to tell if one is within that margin. Signs are counted likewise. A percentage is null where the mean size is within the margin. Agreement between methods doesn't show that they're right.", "quantities": [{"quantity": "the donor level, at which it stops being positive, in eV below the conduction-band bottom", "methods_and_checks": ["Each member is one guest atom in a supercell at one k-point, corrected for the cell's size, and usually by a larger cell in r²SCAN, which in narrow gaps has four. With VASP its structures were searched for in PBEsol and relaxed in r²SCAN, with rVV10 where that is named. The hybrids HSE06 and DD-RSH-CAM, in our DFT code, start mainly from those and from each other's, and r²SCAN's levels are set against HSE06's band edges, so the three aren't independent. Spin–orbit coupling is left out. Where an element has several sites, members may be on different ones. A value that isn't settled is left out, and the members' own records have further doubts. On 104 measured levels r²SCAN was 14% of the gap off on average, which passed our mark. It missed on 3d metals on a site and in Ge. On 105 measured levels HSE06 was 13% of the gap off on average, which passed our mark. It missed on 3d metals on a site, on interstitials and in Ge. On 98 measured levels DD-RSH-CAM was 16% of the gap off on average, which passed our mark. It missed on 3d metals on a site, on interstitials, in Ge, on single acceptors, on interstitial hydrogen and on 3d metals. The tests of the method as it's run here weren't blind: the calculation, and our rules for which values count, were refined after results on those cases had been seen, though nothing was fitted to them. In earlier blind tests against measurement, all three passed our mark on hydrogen and missed it on single donors, and r²SCAN passed it on 3d metals and missed it on single acceptors. A level in the gap is never negative, so the tally of signs says nothing here."], "members": [{"member": "H", "note": "It is (+1/−1) in r²SCAN. It isn't settled in HSE06 and DD-RSH-CAM.", "r²SCAN": 1.96}, {"member": "Li", "note": "A spread carrier makes it less sure in HSE06 and DD-RSH-CAM. It isn't settled in r²SCAN.", "HSE06": 0.52, "DD-RSH-CAM": 0.89}, {"member": "B", "r²SCAN": 0.71, "HSE06": 0.59, "DD-RSH-CAM": 0.87}, {"member": "C", "note": "It is (+1/−1) in HSE06 and DD-RSH-CAM. At a charge of 0 and −1 it has taken one O's site in r²SCAN, so the atom without a site is the host's.", "r²SCAN": 1.67, "HSE06": 1.52, "DD-RSH-CAM": 1.8}, {"member": "N", "note": "It is (+2/0) in each method. It was also given starting structures that our other runs suggested, which other members may have lacked. At a charge of −3 it has taken one O's site in r²SCAN, so the atom without a site is the host's.", "r²SCAN": 3.05, "HSE06": 2.89, "DD-RSH-CAM": 3.17}, {"member": "F", "note": "It is (+1/−1) in each method. At a charge of +1 it has taken one O's site in r²SCAN, so the atom without a site is the host's.", "r²SCAN": 3.9, "HSE06": 3.75, "DD-RSH-CAM": 4.04}, {"member": "Na", "note": "A spread carrier makes it less sure in HSE06 and DD-RSH-CAM. It isn't settled in r²SCAN.", "HSE06": 0.45, "DD-RSH-CAM": 0.81}, {"member": "Si", "note": "None is counted, though there may be one, in r²SCAN. It isn't settled in HSE06 and DD-RSH-CAM. It was also given starting structures that our other runs suggested, which other members may have lacked."}, {"member": "P", "note": "It is (+1/−1) in each method.", "r²SCAN": 1.69, "HSE06": 1.61, "DD-RSH-CAM": 1.92}, {"member": "Cl", "note": "It is (+1/−1) in each method. It was also given starting structures that our other runs suggested, which other members may have lacked. At a charge of +1 and −1 it has taken one O's site in r²SCAN, so the atom without a site is the host's.", "r²SCAN": 3.39, "HSE06": 3.24, "DD-RSH-CAM": 3.49}, {"member": "Ar", "note": "It is (+2/0) in each method. It was also given starting structures that our other runs suggested, which other members may have lacked. Its charges are probably the host's.", "r²SCAN": 4.15, "HSE06": 4.04, "DD-RSH-CAM": 4.32}, {"member": "Ti", "r²SCAN": 0.56, "HSE06": 0.47, "DD-RSH-CAM": 0.88}, {"member": "Cr", "r²SCAN": 0.74, "HSE06": 0.57, "DD-RSH-CAM": 0.83}, {"member": "Mn", "note": "It is (+1/−1) in r²SCAN. It isn't settled in DD-RSH-CAM. It was also given starting structures that our other runs suggested, which other members may have lacked.", "r²SCAN": 0.74, "HSE06": 0.61}, {"member": "Fe", "note": "It is (+2/0) in DD-RSH-CAM. It has no larger supercell.", "r²SCAN": 1.15, "HSE06": 0.78, "DD-RSH-CAM": 1.03}, {"member": "Co", "note": "It isn't settled in DD-RSH-CAM.", "r²SCAN": 1.23, "HSE06": 0.88}, {"member": "Ni", "note": "It isn't settled in DD-RSH-CAM.", "r²SCAN": 2.04, "HSE06": 1.59}, {"member": "Cu", "note": "It is (+1/−1) in r²SCAN and HSE06. It isn't settled in DD-RSH-CAM.", "r²SCAN": 0.75, "HSE06": 0.64}, {"member": "Zn", "note": "It is (+2/0) in each method.", "r²SCAN": 1.18, "HSE06": 1.07, "DD-RSH-CAM": 1.27}, {"member": "As", "note": "It is (+1/−1) in each method.", "r²SCAN": 2.0, "HSE06": 1.92, "DD-RSH-CAM": 2.26}, {"member": "Mo", "r²SCAN": 1.21, "HSE06": 1.04, "DD-RSH-CAM": 1.24}, {"member": "Ru", "r²SCAN": 1.36, "HSE06": 1.2, "DD-RSH-CAM": 1.32}, {"member": "Pd", "note": "It is (+2/0) in r²SCAN.", "r²SCAN": 2.87, "HSE06": 2.85, "DD-RSH-CAM": 2.99}, {"member": "Ag", "note": "It is (+1/−1) in each method. At a charge of −3 the larger supercell gave no usable energy for its lowest state.", "r²SCAN": 1.0, "HSE06": 0.9, "DD-RSH-CAM": 1.16}, {"member": "Ta", "r²SCAN": 0.72, "HSE06": 0.57, "DD-RSH-CAM": 0.78}, {"member": "W", "r²SCAN": 1.12, "HSE06": 0.98, "DD-RSH-CAM": 1.21}, {"member": "Pt", "note": "It is (+2/0) in each method.", "r²SCAN": 2.86, "HSE06": 2.78, "DD-RSH-CAM": 3.13}, {"member": "Au", "note": "It is (+1/−1) in each method.", "r²SCAN": 1.95, "HSE06": 1.82, "DD-RSH-CAM": 2.16}], "agreement": {"margin": 0.05, "all methods": {"on_each_member's_sign": {"agree": 26, "disagree": 0}, "on_each_pair's_order": {"agree": 278, "disagree": 5, "too_close_to_tell": 34}}, "r²SCAN against HSE06": {"on_each_member's_sign": {"agree": 24, "disagree": 0}, "on_each_pair's_order": {"agree": 251, "disagree": 3, "too_close_to_tell": 22}, "mean_difference": 0.155, "mean_absolute_difference_as_percent_of_the_mean_size": 9.7, "mean_absolute_difference_in_changes_between_members_as_percent_of_their_mean_size": 7.9}, "DD-RSH-CAM against HSE06": {"on_each_member's_sign": {"agree": 22, "disagree": 0}, "on_each_pair's_order": {"agree": 211, "disagree": 2, "too_close_to_tell": 18}, "mean_difference": 0.273, "mean_absolute_difference_as_percent_of_the_mean_size": 16.9, "mean_absolute_difference_in_changes_between_members_as_percent_of_their_mean_size": 6.6}}}, {"quantity": "the acceptor level, at which it turns negative, in eV above the valence-band top", "methods_and_checks": ["Each member is one guest atom in a supercell at one k-point, corrected for the cell's size, and usually by a larger cell in r²SCAN, which in narrow gaps has four. With VASP its structures were searched for in PBEsol and relaxed in r²SCAN, with rVV10 where that is named. The hybrids HSE06 and DD-RSH-CAM, in our DFT code, start mainly from those and from each other's, and r²SCAN's levels are set against HSE06's band edges, so the three aren't independent. Spin–orbit coupling is left out. Where an element has several sites, members may be on different ones. A value that isn't settled is left out, and the members' own records have further doubts. On 104 measured levels r²SCAN was 14% of the gap off on average, which passed our mark. It missed on 3d metals on a site and in Ge. On 105 measured levels HSE06 was 13% of the gap off on average, which passed our mark. It missed on 3d metals on a site, on interstitials and in Ge. On 98 measured levels DD-RSH-CAM was 16% of the gap off on average, which passed our mark. It missed on 3d metals on a site, on interstitials, in Ge, on single acceptors, on interstitial hydrogen and on 3d metals. The tests of the method as it's run here weren't blind: the calculation, and our rules for which values count, were refined after results on those cases had been seen, though nothing was fitted to them. In earlier blind tests against measurement, all three passed our mark on hydrogen and missed it on single donors, and r²SCAN passed it on 3d metals and missed it on single acceptors. A level in the gap is never negative, so the tally of signs says nothing here."], "members": [{"member": "H", "note": "It is (+1/−1) in r²SCAN. It isn't settled in HSE06 and DD-RSH-CAM.", "r²SCAN": 2.96}, {"member": "Li", "note": "None was found in HSE06 and DD-RSH-CAM. None is counted, though there may be one, in r²SCAN."}, {"member": "B", "note": "It is (0/−2) in each method.", "r²SCAN": 4.41, "HSE06": 4.54, "DD-RSH-CAM": 5.52}, {"member": "C", "note": "It is (+1/−1) in HSE06 and DD-RSH-CAM. At a charge of 0 and −1 it has taken one O's site in r²SCAN, so the atom without a site is the host's.", "r²SCAN": 3.3, "HSE06": 3.42, "DD-RSH-CAM": 4.42}, {"member": "N", "note": "It was also given starting structures that our other runs suggested, which other members may have lacked. At a charge of −3 it has taken one O's site in r²SCAN, so the atom without a site is the host's.", "r²SCAN": 2.57, "HSE06": 2.66, "DD-RSH-CAM": 3.73}, {"member": "F", "note": "It is (+1/−1) in each method. At a charge of +1 it has taken one O's site in r²SCAN, so the atom without a site is the host's.", "r²SCAN": 1.03, "HSE06": 1.19, "DD-RSH-CAM": 2.18}, {"member": "Na", "note": "None was found in HSE06 and DD-RSH-CAM. None is counted, though there may be one, in r²SCAN."}, {"member": "Si", "note": "None is counted, though there may be one, in r²SCAN. It isn't settled in HSE06 and DD-RSH-CAM. It was also given starting structures that our other runs suggested, which other members may have lacked."}, {"member": "P", "note": "It is (+1/−1) in each method.", "r²SCAN": 3.23, "HSE06": 3.34, "DD-RSH-CAM": 4.3}, {"member": "Cl", "note": "It is (+1/−1) in each method. It was also given starting structures that our other runs suggested, which other members may have lacked. At a charge of +1 and −1 it has taken one O's site in r²SCAN, so the atom without a site is the host's.", "r²SCAN": 1.53, "HSE06": 1.7, "DD-RSH-CAM": 2.72}, {"member": "Ar", "note": "It was also given starting structures that our other runs suggested, which other members may have lacked. Its charges are probably the host's.", "r²SCAN": 4.46, "HSE06": 4.55, "DD-RSH-CAM": 5.45}, {"member": "K", "note": "None is counted, though there may be one, in r²SCAN. It isn't settled in HSE06 and DD-RSH-CAM."}, {"member": "Ti", "note": "None is counted, though there may be one, in each method."}, {"member": "Cr", "note": "None is counted, though there may be one, in each method."}, {"member": "Mn", "note": "It is (+1/−1) in r²SCAN. It isn't settled in DD-RSH-CAM. It was also given starting structures that our other runs suggested, which other members may have lacked.", "r²SCAN": 4.19, "HSE06": 4.42}, {"member": "Fe", "note": "It is (0/−2) in DD-RSH-CAM. It has no larger supercell.", "r²SCAN": 4.43, "HSE06": 4.49, "DD-RSH-CAM": 5.67}, {"member": "Co", "note": "It isn't settled in DD-RSH-CAM.", "r²SCAN": 4.04, "HSE06": 4.55}, {"member": "Ni", "note": "It isn't settled in DD-RSH-CAM.", "r²SCAN": 4.41, "HSE06": 4.5}, {"member": "Cu", "note": "It is (+1/−1) in r²SCAN and HSE06. It isn't settled in DD-RSH-CAM.", "r²SCAN": 4.18, "HSE06": 4.3}, {"member": "Zn", "r²SCAN": 4.14, "HSE06": 4.26, "DD-RSH-CAM": 5.19}, {"member": "As", "note": "It is (+1/−1) in each method.", "r²SCAN": 2.93, "HSE06": 3.02, "DD-RSH-CAM": 3.95}, {"member": "Mo", "note": "None is counted, though there may be one, in each method."}, {"member": "Ru", "note": "None is counted, though there may be one, in each method."}, {"member": "Pd", "note": "It is (0/−2) in each method.", "r²SCAN": 4.12, "HSE06": 4.24, "DD-RSH-CAM": 5.18}, {"member": "Ag", "note": "It is (+1/−1) in each method. At a charge of −3 the larger supercell gave no usable energy for its lowest state.", "r²SCAN": 3.92, "HSE06": 4.05, "DD-RSH-CAM": 5.06}, {"member": "Ta", "r²SCAN": 4.38, "HSE06": 4.52, "DD-RSH-CAM": 5.48}, {"member": "W", "note": "None is counted, though there may be one, in each method."}, {"member": "Pt", "note": "It is (0/−2) in each method.", "r²SCAN": 3.76, "HSE06": 3.96, "DD-RSH-CAM": 4.95}, {"member": "Au", "note": "It is (+1/−1) in each method.", "r²SCAN": 2.97, "HSE06": 3.12, "DD-RSH-CAM": 4.06}], "agreement": {"margin": 0.05, "all methods": {"on_each_member's_sign": {"agree": 19, "disagree": 0}, "on_each_pair's_order": {"agree": 147, "disagree": 6, "too_close_to_tell": 18}}, "HSE06 against r²SCAN": {"on_each_member's_sign": {"agree": 19, "disagree": 0}, "on_each_pair's_order": {"agree": 147, "disagree": 5, "too_close_to_tell": 19}, "mean_difference": 0.149, "mean_absolute_difference_as_percent_of_the_mean_size": 4.2, "mean_absolute_difference_in_changes_between_members_as_percent_of_their_mean_size": 7.8}, "DD-RSH-CAM against r²SCAN": {"on_each_member's_sign": {"agree": 15, "disagree": 0}, "on_each_pair's_order": {"agree": 97, "disagree": 0, "too_close_to_tell": 8}, "mean_difference": 1.11, "mean_absolute_difference_as_percent_of_the_mean_size": 32.6, "mean_absolute_difference_in_changes_between_members_as_percent_of_their_mean_size": 6.8}}}, {"quantity": "formation energy from the elements at 0 K, with the Fermi level in mid-gap, in eV", "methods_and_checks": ["The guest comes from its element at 0 K, and any atom that it replaces returns to its own, so no compound limits their chemical potentials. The Fermi level is in the middle of HSE06's gap, and each method has its own lowest charge there. The elements have r²SCAN's structures and magnetic orders in each method, but for weak moments and moves worth under 0.05 eV, and any change that r²SCAN found in a larger supercell is added in each. Unless it's noted otherwise, the r²SCAN and rev-vdW-DF2 values are VASP's, shifted by our DFT code's difference from it on single points in r²SCAN. The HSE06 value comes from the same code and supercells as its levels, with no dispersion forces. The rev-vdW-DF2 value comes from single points in VASP on r²SCAN's structures and spins, at each charge within 0.5 eV of the lowest in r²SCAN. HSE06's and rev-vdW-DF2's formation energies haven't been checked against measurements."], "members": [{"member": "H", "r²SCAN": -0.19, "HSE06": -0.33, "rev-vdW-DF2": -0.01}, {"member": "Li", "r²SCAN": -1.17, "HSE06": -1.15, "rev-vdW-DF2": -1.05}, {"member": "B", "r²SCAN": -1.65, "HSE06": -2.01, "rev-vdW-DF2": -1.06}, {"member": "C", "note": "The charge in mid-gap is +2 in r²SCAN, +4 in HSE06, +2 in rev-vdW-DF2. At a charge of 0 and −1 it has taken one O's site in r²SCAN, so the atom without a site is the host's.", "r²SCAN": 2.89, "HSE06": 2.27, "rev-vdW-DF2": 3.09}, {"member": "N", "note": "The charge in mid-gap is 0 in r²SCAN, 0 in HSE06, −1 in rev-vdW-DF2. It was also given starting structures that our other runs suggested, which other members may have lacked. At a charge of −3 it has taken one O's site in r²SCAN, so the atom without a site is the host's.", "r²SCAN": 3.22, "HSE06": 3.32, "rev-vdW-DF2": 3.02}, {"member": "F", "note": "At a charge of +1 it has taken one O's site in r²SCAN, so the atom without a site is the host's.", "r²SCAN": -4.21, "HSE06": -3.93, "rev-vdW-DF2": -4.18}, {"member": "Na", "r²SCAN": -0.07, "HSE06": 0.11, "rev-vdW-DF2": 0.16}, {"member": "Mg", "r²SCAN": -1.19, "HSE06": -1.18, "rev-vdW-DF2": -0.83}, {"member": "Al", "r²SCAN": -2.33, "HSE06": -2.51, "rev-vdW-DF2": -1.64}, {"member": "Si", "note": "It was also given starting structures that our other runs suggested, which other members may have lacked.", "r²SCAN": -1.85, "HSE06": -2.24, "rev-vdW-DF2": -0.91}, {"member": "P", "note": "The charge in mid-gap is +3 in r²SCAN, +5 in HSE06, +3 in rev-vdW-DF2.", "r²SCAN": 0.43, "HSE06": 0.01, "rev-vdW-DF2": 0.99}, {"member": "Cl", "note": "It was also given starting structures that our other runs suggested, which other members may have lacked. At a charge of +1 and −1 it has taken one O's site in r²SCAN, so the atom without a site is the host's.", "r²SCAN": -0.02, "HSE06": 0.29, "rev-vdW-DF2": -0.22}, {"member": "Ar", "note": "It was also given starting structures that our other runs suggested, which other members may have lacked. Its charges are probably the host's.", "r²SCAN": 2.82, "HSE06": 3.02, "rev-vdW-DF2": 2.6}, {"member": "K", "r²SCAN": 1.13, "HSE06": 1.45, "rev-vdW-DF2": 1.18}, {"member": "Ti", "note": "HSE06's value rests on elemental Ti, and a hybrid is poorly suited to a metal with partly filled d bands. The shift of VASP's values is 0.20 eV downwards.", "r²SCAN": -2.07, "HSE06": -2.38, "rev-vdW-DF2": -1.31}, {"member": "Cr", "note": "HSE06's value rests on elemental Cr, and a hybrid is poorly suited to a magnetic metal.", "r²SCAN": 0.34, "HSE06": 0.05, "rev-vdW-DF2": 1.33}, {"member": "Mn", "note": "HSE06's value rests on elemental Mn, and a hybrid is poorly suited to a magnetic metal. It was also given starting structures that our other runs suggested, which other members may have lacked.", "r²SCAN": 0.28, "HSE06": -0.3, "rev-vdW-DF2": 1.26}, {"member": "Fe", "note": "HSE06's value rests on elemental Fe, and a hybrid is poorly suited to a magnetic metal. It has no larger supercell.", "r²SCAN": 1.4, "HSE06": 0.6, "rev-vdW-DF2": 2.08}, {"member": "Co", "note": "The charge in mid-gap is +2 in r²SCAN, +2 in HSE06, +1 in rev-vdW-DF2. HSE06's value rests on elemental Co, and a hybrid is poorly suited to a magnetic metal.", "r²SCAN": 1.37, "HSE06": 0.39, "rev-vdW-DF2": 2.21}, {"member": "Ni", "note": "The charge in mid-gap is +1 in r²SCAN, +1 in HSE06, 0 in rev-vdW-DF2. HSE06's value rests on elemental Ni, and a hybrid is poorly suited to a magnetic metal.", "r²SCAN": 1.65, "HSE06": 1.0, "rev-vdW-DF2": 1.89}, {"member": "Cu", "r²SCAN": 1.38, "HSE06": 1.26, "rev-vdW-DF2": 1.46}, {"member": "Zn", "r²SCAN": 0.64, "HSE06": 0.59, "rev-vdW-DF2": 1.03}, {"member": "As", "note": "The charge in mid-gap is +3 in r²SCAN, +3 in HSE06, +1 in rev-vdW-DF2.", "r²SCAN": 2.28, "HSE06": 2.2, "rev-vdW-DF2": 2.63}, {"member": "Mo", "note": "HSE06's value rests on elemental Mo, and a hybrid is poorly suited to a metal with partly filled d bands.", "r²SCAN": 1.77, "HSE06": 1.52, "rev-vdW-DF2": 2.58}, {"member": "Ru", "note": "HSE06's value rests on elemental Ru, and a hybrid is poorly suited to a metal with partly filled d bands.", "r²SCAN": 2.4, "HSE06": 1.9, "rev-vdW-DF2": 2.78}, {"member": "Pd", "note": "HSE06's value rests on elemental Pd, and a hybrid is poorly suited to a metal with partly filled d bands.", "r²SCAN": 2.21, "HSE06": 1.99, "rev-vdW-DF2": 2.15}, {"member": "Ag", "note": "At a charge of −3 the larger supercell gave no usable energy for its lowest state.", "r²SCAN": 2.32, "HSE06": 2.41, "rev-vdW-DF2": 2.39}, {"member": "Ta", "note": "HSE06's value rests on elemental Ta, and a hybrid is poorly suited to a metal with partly filled d bands.", "r²SCAN": -0.44, "HSE06": -0.81, "rev-vdW-DF2": 0.53}, {"member": "W", "note": "The charge in mid-gap is +3 in r²SCAN, +4 in HSE06, +3 in rev-vdW-DF2. HSE06's value rests on elemental W, and a hybrid is poorly suited to a metal with partly filled d bands.", "r²SCAN": 2.65, "HSE06": 2.4, "rev-vdW-DF2": 3.27}, {"member": "Pt", "note": "HSE06's value rests on elemental Pt, and a hybrid is poorly suited to a metal with partly filled d bands.", "r²SCAN": 2.46, "HSE06": 2.32, "rev-vdW-DF2": 2.49}, {"member": "Au", "r²SCAN": 2.9, "HSE06": 2.99, "rev-vdW-DF2": 2.98}], "agreement": {"margin": 0.1, "all methods": {"on_each_member's_sign": {"agree": 24, "disagree": 3, "too_close_to_tell": 4}, "on_each_pair's_order": {"agree": 395, "disagree": 41, "too_close_to_tell": 29}}, "HSE06 against r²SCAN": {"on_each_member's_sign": {"agree": 26, "disagree": 1, "too_close_to_tell": 4}, "on_each_pair's_order": {"agree": 426, "disagree": 13, "too_close_to_tell": 26}, "mean_difference": -0.197, "mean_absolute_difference_as_percent_of_the_mean_size": 18.0, "mean_absolute_difference_in_changes_between_members_as_percent_of_their_mean_size": 17.7}, "rev-vdW-DF2 against r²SCAN": {"on_each_member's_sign": {"agree": 27, "disagree": 1, "too_close_to_tell": 3}, "on_each_pair's_order": {"agree": 418, "disagree": 20, "too_close_to_tell": 27}, "mean_difference": 0.372, "mean_absolute_difference_as_percent_of_the_mean_size": 24.9, "mean_absolute_difference_in_changes_between_members_as_percent_of_their_mean_size": 20.7}}}, {"quantity": "its charge with the Fermi level in mid-gap", "methods_and_checks": ["Each member is one guest atom in a supercell at one k-point, corrected for the cell's size, and usually by a larger cell in r²SCAN, which in narrow gaps has four. With VASP its structures were searched for in PBEsol and relaxed in r²SCAN, with rVV10 where that is named. The hybrids HSE06 and DD-RSH-CAM, in our DFT code, start mainly from those and from each other's, and r²SCAN's levels are set against HSE06's band edges, so the three aren't independent. Spin–orbit coupling is left out. Where an element has several sites, members may be on different ones. A value that isn't settled is left out, and the members' own records have further doubts. On 104 measured levels r²SCAN was 14% of the gap off on average, which passed our mark. It missed on 3d metals on a site and in Ge. On 105 measured levels HSE06 was 13% of the gap off on average, which passed our mark. It missed on 3d metals on a site, on interstitials and in Ge. On 98 measured levels DD-RSH-CAM was 16% of the gap off on average, which passed our mark. It missed on 3d metals on a site, on interstitials, in Ge, on single acceptors, on interstitial hydrogen and on 3d metals. The tests of the method as it's run here weren't blind: the calculation, and our rules for which values count, were refined after results on those cases had been seen, though nothing was fitted to them. In earlier blind tests against measurement, all three passed our mark on hydrogen and missed it on single donors, and r²SCAN passed it on 3d metals and missed it on single acceptors. In the tallies, a charge of 0 or two equal charges count as too close to tell."], "members": [{"member": "H", "r²SCAN": 1.0, "HSE06": 1.0, "DD-RSH-CAM": 1.0}, {"member": "Li", "r²SCAN": 1.0, "HSE06": 1.0, "DD-RSH-CAM": 1.0}, {"member": "B", "r²SCAN": 3.0, "HSE06": 3.0, "DD-RSH-CAM": 3.0}, {"member": "C", "note": "At a charge of 0 and −1 it has taken one O's site in r²SCAN, so the atom without a site is the host's.", "r²SCAN": 2.0, "HSE06": 4.0, "DD-RSH-CAM": 4.0}, {"member": "N", "note": "It was also given starting structures that our other runs suggested, which other members may have lacked. At a charge of −3 it has taken one O's site in r²SCAN, so the atom without a site is the host's.", "r²SCAN": 0.0, "HSE06": 0.0, "DD-RSH-CAM": 0.0}, {"member": "F", "note": "At a charge of +1 it has taken one O's site in r²SCAN, so the atom without a site is the host's.", "r²SCAN": -1.0, "HSE06": -1.0, "DD-RSH-CAM": -1.0}, {"member": "Na", "r²SCAN": 1.0, "HSE06": 1.0, "DD-RSH-CAM": 1.0}, {"member": "Mg", "r²SCAN": 2.0, "HSE06": 2.0, "DD-RSH-CAM": 2.0}, {"member": "Al", "r²SCAN": 3.0, "HSE06": 3.0, "DD-RSH-CAM": 3.0}, {"member": "Si", "note": "It was also given starting structures that our other runs suggested, which other members may have lacked.", "r²SCAN": 4.0, "HSE06": 4.0, "DD-RSH-CAM": 4.0}, {"member": "P", "r²SCAN": 3.0, "HSE06": 5.0, "DD-RSH-CAM": 5.0}, {"member": "Cl", "note": "It was also given starting structures that our other runs suggested, which other members may have lacked. At a charge of +1 and −1 it has taken one O's site in r²SCAN, so the atom without a site is the host's.", "r²SCAN": -1.0, "HSE06": -1.0, "DD-RSH-CAM": -1.0}, {"member": "Ar", "note": "It was also given starting structures that our other runs suggested, which other members may have lacked. Its charges are probably the host's.", "r²SCAN": 0.0, "HSE06": 0.0, "DD-RSH-CAM": 0.0}, {"member": "K", "r²SCAN": 1.0, "HSE06": 1.0, "DD-RSH-CAM": 1.0}, {"member": "Ti", "r²SCAN": 4.0, "HSE06": 4.0, "DD-RSH-CAM": 4.0}, {"member": "Cr", "r²SCAN": 3.0, "HSE06": 3.0, "DD-RSH-CAM": 3.0}, {"member": "Mn", "note": "It was also given starting structures that our other runs suggested, which other members may have lacked.", "r²SCAN": 2.0, "HSE06": 2.0}, {"member": "Fe", "note": "It has no larger supercell.", "r²SCAN": 2.0, "HSE06": 2.0, "DD-RSH-CAM": 3.0}, {"member": "Co", "r²SCAN": 2.0, "HSE06": 2.0}, {"member": "Ni", "r²SCAN": 1.0, "HSE06": 1.0}, {"member": "Cu", "r²SCAN": 1.0, "HSE06": 1.0}, {"member": "Zn", "r²SCAN": 2.0, "HSE06": 2.0, "DD-RSH-CAM": 2.0}, {"member": "As", "r²SCAN": 3.0, "HSE06": 3.0, "DD-RSH-CAM": 3.0}, {"member": "Mo", "r²SCAN": 3.0, "HSE06": 3.0, "DD-RSH-CAM": 3.0}, {"member": "Ru", "r²SCAN": 2.0, "HSE06": 2.0, "DD-RSH-CAM": 2.0}, {"member": "Pd", "r²SCAN": 0.0, "HSE06": 0.0, "DD-RSH-CAM": 1.0}, {"member": "Ag", "note": "At a charge of −3 the larger supercell gave no usable energy for its lowest state.", "r²SCAN": 1.0, "HSE06": 1.0, "DD-RSH-CAM": 1.0}, {"member": "Ta", "r²SCAN": 5.0, "HSE06": 5.0, "DD-RSH-CAM": 5.0}, {"member": "W", "r²SCAN": 3.0, "HSE06": 4.0, "DD-RSH-CAM": 5.0}, {"member": "Pt", "r²SCAN": 0.0, "HSE06": 0.0, "DD-RSH-CAM": 0.0}, {"member": "Au", "r²SCAN": 1.0, "HSE06": 1.0, "DD-RSH-CAM": 1.0}], "agreement": {"all methods": {"on_each_member's_sign": {"agree": 27, "disagree": 0, "too_close_to_tell": 4}, "on_each_pair's_order": {"agree": 362, "disagree": 9, "too_close_to_tell": 94}}, "HSE06 against r²SCAN": {"on_each_member's_sign": {"agree": 27, "disagree": 0, "too_close_to_tell": 4}, "on_each_pair's_order": {"agree": 374, "disagree": 7, "too_close_to_tell": 84}, "mean_difference": 0.161, "mean_absolute_difference_as_percent_of_the_mean_size": 8.6, "mean_absolute_difference_in_changes_between_members_as_percent_of_their_mean_size": 18.4}, "DD-RSH-CAM against r²SCAN": {"on_each_member's_sign": {"agree": 23, "disagree": 0, "too_close_to_tell": 4}, "on_each_pair's_order": {"agree": 273, "disagree": 9, "too_close_to_tell": 69}, "mean_difference": 0.296, "mean_absolute_difference_as_percent_of_the_mean_size": 15.4, "mean_absolute_difference_in_changes_between_members_as_percent_of_their_mean_size": 29.2}}}, {"quantity": "the distance from the guest to its nearest atom at that charge, in Å", "methods_and_checks": ["It is VASP's, in the first supercell, after a search in PBEsol, and wasn't checked against measurement. Each functional relaxes from the last one's structure, and stops once it's predicted to gain under 8 meV more (16 in r²SCAN, after its first step), so distances may be a few hundredths of an Å off its own minimum, or still the last one's."], "members": [{"member": "H", "r²SCAN": 0.99}, {"member": "Li", "r²SCAN": 1.89}, {"member": "B", "r²SCAN": 1.38}, {"member": "C", "note": "At a charge of 0 and −1 it has taken one O's site in r²SCAN, so the atom without a site is the host's.", "r²SCAN": 1.31}, {"member": "N", "note": "It was also given starting structures that our other runs suggested, which other members may have lacked. At a charge of −3 it has taken one O's site in r²SCAN, so the atom without a site is the host's.", "r²SCAN": 1.36}, {"member": "F", "note": "At a charge of +1 it has taken one O's site in r²SCAN, so the atom without a site is the host's.", "r²SCAN": 2.49}, {"member": "Na", "r²SCAN": 2.42}, {"member": "Mg", "r²SCAN": 1.94}, {"member": "Al", "r²SCAN": 1.76}, {"member": "Si", "note": "It was also given starting structures that our other runs suggested, which other members may have lacked.", "r²SCAN": 1.64}, {"member": "P", "r²SCAN": 1.61}, {"member": "Cl", "note": "It was also given starting structures that our other runs suggested, which other members may have lacked. At a charge of +1 and −1 it has taken one O's site in r²SCAN, so the atom without a site is the host's.", "r²SCAN": 2.62}, {"member": "Ar", "note": "It was also given starting structures that our other runs suggested, which other members may have lacked. Its charges are probably the host's.", "r²SCAN": 2.76}, {"member": "K", "r²SCAN": 2.59}, {"member": "Ti", "r²SCAN": 1.82}, {"member": "Cr", "r²SCAN": 2.04}, {"member": "Mn", "note": "It was also given starting structures that our other runs suggested, which other members may have lacked.", "r²SCAN": 1.96}, {"member": "Fe", "note": "It has no larger supercell.", "r²SCAN": 1.95}, {"member": "Co", "r²SCAN": 1.94}, {"member": "Ni", "r²SCAN": 1.88}, {"member": "Cu", "r²SCAN": 1.94}, {"member": "Zn", "r²SCAN": 1.94}, {"member": "As", "r²SCAN": 1.8}, {"member": "Mo", "r²SCAN": 2.15}, {"member": "Ru", "r²SCAN": 2.22}, {"member": "Pd", "r²SCAN": 2.05}, {"member": "Ag", "note": "At a charge of −3 the larger supercell gave no usable energy for its lowest state.", "r²SCAN": 2.16}, {"member": "Ta", "r²SCAN": 2.0}, {"member": "W", "r²SCAN": 2.14}, {"member": "Pt", "r²SCAN": 2.01}, {"member": "Au", "r²SCAN": 2.0}]}]}